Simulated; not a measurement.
{"formula": "AuPO4", "space_group": "I-4", "property": "relaxed structure and formation energy", "method": {"name": "r²SCAN", "program": "our DFT code", "known_error": "On oxides and halides in our tests, it missed measured formation enthalpies by 0.07 eV per atom and volumes by 1% on average. Its competing phases and elements may have used any of our builds. Put on one zero, their energies agreed within 0.13 meV per atom in nine of ten, but about one magnetic run in fifty ended in another state."}, "notes": ["The values with spin–orbit coupling rest on a further run, with no atom moved. All the others leave it out. In our tests on six compounds, our DFT code and VASP differed by 0.01 eV per atom on average in the coupling's effect on the formation energy.", "The hull is built from a list of measured and predicted phases of these elements, in the same method. Most of those were relaxed by a learned potential and then loosely by DFT, which in a few left the potential's cell as it was.", "In our tests the cohesive energies of 22 transition metals missed by 0.4 eV per atom on average, and a compound carries its elements' errors in proportion.", "The formation energy is relative to fcc Au, black P (measured enthalpies usually start from red P or else from white P, which lies higher) and O₂ molecules.", "In our tests on compounds of Rh, Ir, Pd, Pt or Au with oxygen or a halogen, the gap in r²SCAN was typically 30 to 50% narrower than HSE06's, which may itself be too wide."], "caution": "Some of these results are doubtful; see the notes after them.", "structure": {"cell": {"a": 5.915, "c": 4.277}, "sites": [["Au", "2a", 0, 0, 0], ["P", "2c", 0, 0.5, 0.25], ["O", "8g", 0.1073, 0.318, 0.0371]], "relaxed_in": "r²SCAN", "before_relaxation": {"source": "a calculated one from the Open Quantum Materials Database", "space_group": "P1", "cell": {"a": 4.14, "b": 4.637, "c": 4.694, "alpha": 80.08, "beta": 64.93, "gamma": 65.51}, "sites": [["Au", "1a", 0, 0, 0], ["P", "1a", 0.2521, 0.4968, 0.4972], ["O", "1a", 0.1395, 0.5736, 0.2084], ["O", "1a", 0.2962, 0.7868, 0.5773], ["O", "1a", 0.6455, 0.2118, 0.4226], ["O", "1a", 0.9269, 0.4214, 0.7817]]}}, "values": {"formation_energy_eV_per_atom": -1.374, "energy_above_hull_meV_per_atom": 62, "cohesive_energy_eV_per_atom": 4.4, "band_gap_eV": 2.01, "gap_is_direct": false, "least_direct_gap_eV": 2.31, "density_g_per_cm3": 6.48, "volume_Å3_per_atom": 12.47, "magnetic_order": "none", "formation_energy_with_spin_orbit_eV_per_atom": -1.391, "band_gap_with_spin_orbit_eV": 2.03, "least_direct_gap_with_spin_orbit_eV": 2.17, "dimensions_of_bonding": 3, "is_polar": false, "nearest_neighbours_Å": {"P–O": 1.55, "Au–O": 1.99}, "neighbours": {"Au": "4 O at 1.99 Å [AuO₄ square]", "P": "4 O at 1.55 Å", "O": "1 P at 1.55 Å and 1 Au at 1.99 Å (P–O–Au 125°)"}, "lowest_mixture_of_other_formulas": [{"formula": "Au3(PO4)2", "space_group": "P-1", "share_of_atoms": 0.722, "formation_energy_eV_per_atom": -1.243, "structure_is_by_analogy": true}, {"formula": "P2O5", "space_group": "Pnma", "share_of_atoms": 0.194, "formation_energy_eV_per_atom": -2.118, "structure_is_from": "the Materials Project"}, {"formula": "O2", "space_group": "C2/m", "share_of_atoms": 0.083, "formation_energy_eV_per_atom": -0.028, "structure_is_from": "the Materials Project"}], "energy_above_that_mixture_meV_per_atom": -61}, "notes_on_the_results": {"notes": ["DFT reaches this structure both by itself and after a learned potential has taken the relaxation's first steps. No distortion of lower symmetry was looked for, except any that an order of spins or orbitals brings, so the crystal may be unstable against one.", "The crystal's relaxation began in space group P1 with 6 atoms in the primitive cell, and ended within 0.03 Å of the higher symmetry of space group I-4.", "Through its 4 O, Au shares corners with 4 P. Through its 4 O, P shares corners with 4 Au.", "The crystal lies 62 meV per atom above another structure of this formula, one from the Materials Project in space group C2/c. That structure has a formation energy of −1.435 eV per atom and 14.1 Å³ per atom, and is listed with 12 atoms in its primitive cell. On its own mesh of k-points, that structure's gap is 2.2 eV in r²SCAN. The Materials Project or the COD lists a sample in that space group.", "No moments survive from a start with parallel spins.", "The band gap is indirect, from the zone-boundary point k = (0.5, 0, 0.5) to Γ. The least direct gap lies at a point near k = (0.23, 0.05, 0). Here k is in the reciprocal axes of the conventional cell."]}, "run_times": {"relaxation_and_ground_state": ["The learned potential PET-MAD, first guess at the structure, which DFT may not use (6 atoms): 16 s on 4 vCPUs (AMD EPYC).", "Our DFT code, r²SCAN single point, 3 runs (6 atoms): from 6 s (100 k-points) to 17 s (150 k-points, spin-polarised) on 4 vCPUs (AMD EPYC), summing to 39 s.", "Our DFT code, r²SCAN relaxation, 2 runs (6 atoms): 12 s (80 k-points, 5 steps) and 20 s (150 k-points, 7 steps) on 4 vCPUs (AMD EPYC).", "Our DFT code, r²SCAN relaxation (6 atoms, 500 k-points, 2 steps): 8 s on 16 vCPUs (AMD EPYC).", "Our DFT code, r²SCAN single point with band energies, 3 runs (6 atoms, 144 k-points): from 8 s (bands at 47 k-points) to 12 s (bands at 223 k-points) on 4 vCPUs (AMD EPYC), summing to 29 s.", "Our DFT code, r²SCAN+SOC single point with band energies (6 atoms, 100 k-points, bands at 12 k-points): 11 s on 4 vCPUs (AMD EPYC).", "Together these used 11 vCPU-minutes."]}}